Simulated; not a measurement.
{"material": "amorphous SiO₂/largely crystalline HfO₂ with an oxide layer of 75% Sr and 25% Ga", "family": "dipole layers between amorphous silica and largely crystalline hafnia", "design": {"dopant": "Sr", "codopant": "Ga", "share": 25}, "added_cations_1e14_per_cm2": {"Ga": 1.81, "Sr": 5.44}, "method": "Learned potentials made this structure. NEP89 quenched the two films, and PET-MAD relaxed them, and then, with every mass set to 25 u, melted the middle of the stack at 5000 K, held it at 3200 K for 4.5 ps, cooled it to 1400 K in 9 ps and then to 100 K, and relaxed it. r²SCAN at 500 eV (PAW, Γ point, dipole correction) then relaxed it for up to 12 steps, towards 0.12 eV/Å. Atoms tagged 0 stayed where the potentials put them, and those tagged 2 moved as one body. The undoped stacks' and crystalline oxides' values were calculated beforehand in the DFT code, with the same PAW files. A threshold shift is the vacuum step of a blank, which is the same stack with a layer of HfO₂, less this stack's.", "check_against_measurements": "This method missed its check: for six elements, differences between mean shifts were 0.32 V off, where 0.25 was allowed and predicting no change gives 0.44. That supports a large change's direction, and not its size. The other quantities are unchecked. No measured shift was compared for Ga. Measured with Sr alone, in other stacks: the most negative of five caps of unknown dose (Kirsch et al., Applied Physics Letters, 2008), whose shifts were 0.25 to 0.6 V in size (Sivasubramani et al., VLSI Symposium 2007).", "limits": "There is no silicon channel, gate metal or fixed charge, and the layer was put at the interface by hand. The potentials have no explicit long-range electrostatics. PET-MAD's energies favour large dipoles more than r²SCAN's do, so it probably exaggerates differences between layers. The slab's free faces can set its gap. The melt's height is fixed by an assumed volume for each oxide, which the added thickness mostly repeats.", "note": "This is one small glass. Its step scatters from glass to glass by 0.6 to 1.2 V, depending on the layer, so only the mean of many is a prediction. A state's shares are as the DFT code divides it among the atoms, and another division would give other shares.", "zero_of_the_shifts": "The blank only adds HfO₂ to HfO₂, which should shift nothing, yet its vacuum step lies 0.26 ± 0.05 V from that of the stack with no layer, for an unknown cause. So the zero of these shifts is unsure by about that much, and those from the blank were mostly more negative than the measured ones.", "threshold_shift_of_all_cells_V": {"mean": -0.777, "standard_error": 0.074, "cells": 128, "mean_from_the_stack_with_no_layer": -0.512}, "r2SCAN": {"vacuum_step_hafnia_less_silica_eV": -1.538, "slab_gap_eV": 3.885, "highest_filled_state_shares": {"O": 0.94, "Si": 0.05, "Hf": 0.0, "Sr": 0.01, "Ga": 0.0}, "lowest_empty_state_shares": {"O": 0.44, "Si": 0.01, "Hf": 0.52, "Sr": 0.01, "Ga": 0.02}, "threshold_shift_V": 0.539, "largest_force_left_eV_per_angstrom": 0.858, "dopants": {"Ga": {"effective_coordination_number": 4.21, "oxygen_bond_angstrom": 1.879, "share_of_its_oxygens_on_Si": 0.22, "share_of_its_oxygens_on_Hf": 0.67}, "Sr": {"effective_coordination_number": 5.92, "oxygen_bond_angstrom": 2.543, "share_of_its_oxygens_on_Si": 0.65, "share_of_its_oxygens_on_Hf": 0.38}}, "Si_O_Si_bridges": 42, "oxygens_on_one_Si": 12, "O_O_bonds": 0}, "structure_from_the_learned_potentials": {"cell_angstrom": [10.5, 10.5, 29.0], "elements": "O O Si Si Si Si O Si O O O Si O O O O O O O O Si Si Si Si O O O O O O O Si O O O O O O Si O Si O O O Si Si Si Si O O Si Si Si O O O Si O O O O O O Si Si Si O O O O O O Hf O O O Hf O Hf O O Hf Hf O Hf O O O O Hf O Hf Hf O O O O O O O O O O O O O O O O Hf O O Hf Hf O Hf O O O O Hf Hf Hf O Hf Hf Hf Hf O O O O O O Hf O O O O Hf Hf O O Hf Sr O O Sr O Sr O Sr Ga O Sr O Ga O O Sr O", "tags": "01000011111001110101001001000010001001101101101111101111101100010011000011211122222122212221112211222121211111121222211212121221121122211211212111111111111111111", "positions_angstrom": [[1.488, 1.186, 7.142], [3.562, 1.646, 9.771], [5.208, 3.607, 6.486], [2.001, 6.512, 8.707], [0.108, 1.765, 7.836], [2.524, 10.424, 6.916], [0.373, 3.349, 11.376], [8.03, 0.616, 11.998], [3.526, 2.952, 11.903], [3.43, 0.731, 13.023], [6.899, 1.726, 11.622], [10.142, 4.735, 8.136], [2.964, 9.984, 8.435], [7.988, 7.437, 10.558], [4.205, 10.273, 10.928], [7.909, 0.366, 13.582], [0.076, 7.246, 5.342], [8.499, 6.948, 13.255], [6.92, 10.474, 6.354], [3.938, 8.899, 14.088], [5.449, 0.636, 6.688], [6.545, 5.991, 6.628], [4.362, 4.36, 11.861], [3.738, 6.014, 6.351], [5.057, 3.62, 8.102], [6.742, 3.786, 9.964], [7.717, 6.801, 5.872], [5.443, 2.107, 6.009], [2.614, 6.814, 5.518], [1.752, 9.341, 5.984], [2.034, 7.112, 10.298], [5.653, 4.68, 9.166], [9.348, 0.839, 7.327], [1.266, 7.563, 7.711], [5.724, 8.512, 9.736], [9.539, 5.99, 7.316], [3.376, 6.123, 7.936], [2.158, 8.919, 12.231], [9.631, 4.318, 10.973], [9.103, 8.836, 6.457], [2.734, 9.814, 13.517], [0.14, 1.653, 9.414], [10.342, 3.314, 7.356], [9.554, 1.039, 11.683], [6.968, 3.33, 11.473], [9.23, 7.217, 6.272], [3.291, 1.318, 11.385], [4.253, 1.949, 16.624], [4.61, 5.108, 10.352], [9.244, 4.298, 9.413], [0.326, 1.749, 10.991], [4.172, 0.146, 9.313], [1.294, 7.571, 11.812], [8.426, 3.83, 11.934], [9.953, 5.828, 11.33], [10.272, 8.238, 11.652], [9.056, 7.12, 11.733], [7.96, 9.428, 8.552], [1.654, 1.061, 11.467], [7.601, 9.818, 11.168], [6.523, 4.466, 6.06], [3.907, 4.44, 5.923], [3.986, 0.092, 6.169], [7.262, 8.809, 9.9], [1.427, 7.761, 6.094], [8.323, 10.082, 7.125], [1.312, 6.596, 13.069], [3.718, 5.472, 12.754], [5.176, 6.732, 6.161], [1.083, 5.178, 8.747], [6.45, 5.825, 8.278], [5.37, 0.556, 8.308], [7.719, 2.001, 19.502], [2.402, 3.039, 19.228], [7.739, 4.374, 21.835], [5.57, 1.69, 15.775], [2.645, 4.699, 17.88], [9.487, 5.825, 19.925], [7.74, 8.155, 23.214], [0.744, 6.908, 21.633], [4.239, 4.38, 21.845], [5.99, 5.49, 22.119], [4.238, 8.158, 23.22], [7.614, 3.374, 17.878], [5.99, 0.246, 22.127], [0.74, 4.379, 21.844], [9.489, 1.609, 23.607], [7.735, 0.79, 17.945], [2.488, 1.614, 23.614], [4.239, 2.91, 23.238], [5.99, 1.611, 23.605], [0.864, 7.056, 19.437], [7.899, 7.256, 19.517], [0.728, 5.491, 18.086], [2.49, 9.306, 23.651], [2.489, 4.058, 23.658], [4.383, 5.851, 17.976], [2.413, 5.0, 16.003], [9.486, 4.054, 23.656], [0.742, 9.633, 21.835], [4.232, 1.66, 21.651], [9.707, 8.309, 19.271], [2.488, 6.863, 23.598], [4.432, 8.791, 18.178], [7.738, 1.656, 21.649], [2.554, 0.592, 20.041], [6.08, 8.184, 20.01], [5.939, 5.717, 20.035], [9.474, 3.134, 19.656], [6.038, 4.615, 18.395], [0.169, 2.742, 17.481], [4.227, 6.909, 21.634], [9.264, 9.975, 18.029], [0.741, 8.156, 23.219], [5.992, 9.302, 23.646], [2.49, 0.252, 22.132], [7.74, 9.629, 21.828], [5.897, 0.535, 19.913], [5.898, 3.082, 19.76], [4.238, 9.633, 21.835], [2.609, 9.639, 18.531], [0.739, 2.909, 23.239], [4.154, 1.974, 19.578], [9.491, 6.859, 23.586], [0.644, 1.907, 19.397], [9.489, 5.49, 22.118], [2.489, 5.496, 22.123], [4.299, 7.179, 19.589], [2.839, 2.03, 15.859], [5.992, 4.056, 23.657], [5.858, 3.97, 12.427], [7.571, 8.77, 18.038], [5.988, 6.862, 23.585], [0.741, 1.661, 21.652], [7.739, 2.907, 23.235], [2.587, 5.784, 19.872], [9.463, 0.56, 19.868], [9.488, 9.299, 23.644], [1.6, 10.108, 14.65], [9.408, 4.545, 18.058], [9.491, 0.246, 22.128], [2.555, 8.34, 20.037], [7.738, 6.902, 21.631], [0.89, 1.343, 15.978], [1.836, 4.086, 13.799], [0.12, 2.379, 14.623], [1.586, 8.106, 17.759], [8.21, 2.227, 15.676], [4.002, 0.834, 17.852], [4.398, 7.661, 11.519], [10.138, 7.616, 15.526], [2.096, 7.328, 15.436], [9.206, 6.264, 14.929], [0.921, 0.321, 18.057], [5.56, 0.214, 13.967], [4.439, 3.294, 17.617], [6.052, 9.581, 18.755], [9.667, 0.141, 16.156], [7.672, 5.878, 18.067], [9.831, 9.404, 14.038], [9.034, 4.764, 15.883]]}, "structure_after_r2SCAN": {"cell_angstrom": [10.5, 10.5, 29.0], "elements": "O O Si Si Si Si O Si O O O Si O O O O O O O O Si Si Si Si O O O O O O O Si O O O O O O Si O Si O O O Si Si Si Si O O Si Si Si O O O Si O O O O O O Si Si Si O O O O O O Hf O O O Hf O Hf O O Hf Hf O Hf O O O O Hf O Hf Hf O O O O O O O O O O O O O O O O Hf O O Hf Hf O Hf O O O O Hf Hf Hf O Hf Hf Hf Hf O O O O O O Hf O O O O Hf Hf O O Hf Sr O O Sr O Sr O Sr Ga O Sr O Ga O O Sr O", "tags": "01000011111001110101001001000010001001101101101111101111101100010011000011211122222122212221112211222121211111121222211212121221121122211211212111111111111111111", "positions_angstrom": [[1.488, 1.186, 7.142], [3.727, 1.695, 9.814], [5.208, 3.607, 6.486], [2.001, 6.512, 8.707], [0.108, 1.765, 7.836], [2.524, 10.424, 6.916], [0.303, 3.422, 11.34], [7.967, 0.598, 11.957], [3.404, 3.186, 11.812], [3.896, 0.9, 12.818], [6.952, 1.85, 11.749], [10.142, 4.735, 8.136], [2.964, 9.984, 8.435], [8.026, 7.522, 10.485], [4.119, 10.094, 10.805], [8.065, 0.21, 13.518], [0.076, 7.246, 5.342], [8.788, 7.387, 13.138], [6.92, 10.474, 6.354], [4.492, 8.953, 13.709], [5.449, 0.636, 6.688], [6.545, 5.991, 6.628], [4.3, 4.545, 11.8], [3.738, 6.014, 6.351], [5.057, 3.62, 8.102], [6.717, 3.797, 9.998], [7.717, 6.801, 5.872], [5.443, 2.107, 6.009], [2.614, 6.814, 5.518], [1.752, 9.341, 5.984], [2.112, 7.112, 10.288], [5.653, 4.68, 9.166], [9.348, 0.839, 7.327], [1.266, 7.563, 7.711], [5.738, 8.419, 9.503], [9.539, 5.99, 7.316], [3.376, 6.123, 7.936], [2.33, 8.916, 12.307], [9.575, 4.411, 10.958], [9.103, 8.836, 6.457], [3.305, 9.954, 13.266], [0.222, 1.685, 9.418], [10.342, 3.314, 7.356], [9.532, 1.032, 11.593], [6.914, 3.432, 11.536], [9.23, 7.217, 6.272], [3.353, 1.519, 11.387], [4.858, 2.303, 15.824], [4.602, 5.2, 10.286], [9.2, 4.338, 9.399], [0.342, 1.814, 11.002], [4.172, 0.146, 9.313], [1.396, 7.696, 11.695], [8.375, 3.998, 11.988], [9.959, 5.926, 11.254], [10.446, 8.385, 11.314], [9.181, 7.327, 11.571], [7.96, 9.428, 8.552], [1.709, 1.145, 11.501], [7.429, 9.894, 11.059], [6.523, 4.466, 6.06], [3.907, 4.44, 5.923], [3.986, 0.092, 6.169], [7.213, 8.824, 9.824], [1.427, 7.761, 6.094], [8.323, 10.082, 7.125], [1.075, 6.812, 13.041], [3.627, 5.742, 12.57], [5.176, 6.732, 6.161], [1.083, 5.178, 8.747], [6.45, 5.825, 8.278], [5.37, 0.556, 8.308], [8.475, 2.169, 18.715], [3.152, 3.277, 18.564], [8.513, 4.649, 21.069], [6.136, 1.918, 14.981], [3.422, 4.944, 17.265], [10.231, 6.033, 19.191], [8.514, 8.43, 22.448], [1.519, 7.184, 20.866], [5.014, 4.655, 21.078], [6.764, 5.766, 21.352], [5.012, 8.433, 22.453], [8.398, 3.47, 17.066], [6.764, 0.522, 21.36], [1.514, 4.654, 21.078], [10.263, 1.884, 22.84], [8.152, 0.684, 17.316], [3.263, 1.889, 22.848], [5.013, 3.185, 22.472], [6.764, 1.886, 22.838], [1.622, 7.331, 18.729], [8.644, 7.388, 18.747], [1.498, 5.769, 17.44], [3.264, 9.582, 22.884], [3.264, 4.334, 22.891], [5.19, 6.11, 17.272], [3.15, 5.295, 15.435], [10.26, 4.33, 22.89], [1.516, 9.908, 21.068], [5.006, 1.936, 20.885], [10.429, 8.504, 18.631], [3.262, 7.139, 22.831], [5.309, 9.121, 17.263], [8.512, 1.932, 20.883], [3.346, 0.831, 19.28], [6.86, 8.495, 19.269], [6.786, 6.0, 19.245], [10.21, 3.331, 18.915], [6.831, 4.811, 17.622], [1.028, 3.077, 16.8], [5.002, 7.184, 20.867], [9.945, 9.978, 17.223], [1.516, 8.432, 22.453], [6.766, 9.577, 22.88], [3.264, 0.527, 21.366], [8.514, 9.904, 21.062], [6.545, 0.801, 19.222], [6.689, 3.332, 18.999], [5.012, 9.909, 21.068], [3.388, 9.942, 17.749], [1.514, 3.184, 22.472], [4.933, 2.226, 18.82], [10.265, 7.134, 22.82], [1.385, 2.14, 18.672], [10.264, 5.765, 21.352], [3.263, 5.772, 21.357], [5.119, 7.474, 18.821], [3.384, 2.477, 15.207], [6.767, 4.331, 22.89], [5.778, 4.158, 12.41], [8.289, 8.734, 17.173], [6.762, 7.137, 22.818], [1.515, 1.936, 20.885], [8.514, 3.182, 22.468], [3.373, 6.078, 19.147], [10.145, 0.764, 19.012], [10.262, 9.575, 22.878], [2.302, 10.268, 14.52], [10.221, 4.762, 17.312], [10.265, 0.521, 21.361], [3.451, 8.641, 19.248], [8.512, 7.178, 20.864], [1.535, 1.581, 15.408], [1.805, 4.383, 13.64], [0.573, 2.337, 13.948], [2.305, 8.402, 17.107], [8.673, 2.426, 14.798], [4.67, 1.118, 17.02], [4.582, 7.745, 11.356], [10.581, 8.248, 15.343], [2.615, 7.516, 14.924], [10.012, 6.836, 14.442], [1.673, 0.559, 17.346], [6.237, -0.5, 14.969], [5.177, 3.557, 16.892], [6.936, 9.881, 18.036], [10.213, 0.577, 15.622], [8.474, 5.995, 17.279], [10.43, 9.882, 13.545], [10.189, 5.169, 15.193]]}, "run_times": ["melt and quench of 2 cells with the learned potential PET-MAD, 64 runs (161 atoms): 2,079 to 7,228 s each on 4 vCPUs (AMD EPYC, Intel Xeon).", "r²SCAN relaxation, 128 runs (161 atoms): 100 to 903 s each on 16 vCPUs (AMD EPYC, Intel Xeon).", "HSE06 single point, 4 runs (161 atoms): 386 to 603 s each on 16 vCPUs (AMD EPYC)."]}